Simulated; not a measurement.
{"formula": "ScH3", "space_group": "Fm-3m", "property": "relaxed structure and formation energy", "method": {"name": "r²SCAN", "program": "dft", "known_error": "On compounds other than oxides and halides in our tests, it missed measured formation enthalpies by 0.06 eV per atom and volumes by 1.6% on average. Its competing phases and elements may have used any of our builds. Put on one zero, their energies agreed within 0.13 meV per atom in nine of ten, but about one magnetic run in fifty ended in another state."}, "notes": ["A learned potential took the relaxation's first steps, and DFT finished it. No distortion of lower symmetry was looked for, except any that an order of spins or orbitals brings, so the crystal may be unstable against one.", "The hull is built from a list of measured and predicted phases of these elements, in the same method. Most of those were relaxed by a learned potential and then loosely by DFT, which in a few left the potential's cell as it was.", "In our tests the cohesive energies of 22 transition metals missed by 0.4 eV per atom on average, and a compound carries its elements' errors in proportion.", "The states at the Fermi level are averaged over about 0.1 eV.", "The formation energy leaves out zero-point energy, which matters with so much hydrogen.", "A label such as H1 counts that element's sites, in the structure's order.", "The formation energy is relative to hcp Sc (ferromagnetic in r²SCAN, unlike the real metal; the moments lower that metal by about 40 meV per Sc atom) and H₂ molecules."], "structure": {"cell": {"a": 4.747}, "sites": [["Sc", "4a", 0, 0, 0], ["H", "4b", 0.5, 0.5, 0.5], ["H", "8c", 0.25, 0.25, 0.25]], "relaxed_in": "r²SCAN", "before_relaxation": {"source": "a calculated one from the Materials Cloud three-dimensional crystals database, as copied in the data set Massive Atomic Diversity", "space_group": "Fm-3m", "cell": {"a": 4.704}, "sites": [["Sc", "4a", 0, 0, 0], ["H", "4b", 0.5, 0.5, 0.5], ["H", "8c", 0.25, 0.25, 0.25]]}}, "values": {"formation_energy_eV_per_atom": -0.488, "energy_above_hull_meV_per_atom": 114, "cohesive_energy_eV_per_atom": 3.25, "band_gap_eV": 0.0, "states_at_fermi_level_per_eV_per_atom": 0.19, "unenhanced_sommerfeld_coefficient_mJ_per_K2_per_mol_of_atoms": 0.45, "density_g_per_cm3": 2.98, "volume_Å3_per_atom": 6.69, "magnetic_order": "none", "dimensions_of_bonding": 3, "is_polar": false, "nearest_neighbours_Å": {"H–H": 2.06, "Sc–H": 2.06}, "neighbours": {"Sc": "14 H (8 at 2.06 and 6 at 2.37 Å) and 12 Sc at 3.36 Å", "H1": "8 H at 2.06 Å and 6 Sc at 2.37 Å", "H2": "4 Sc at 2.06 Å"}, "lowest_mixture_of_other_formulas": [{"formula": "Sc10H21", "space_group": "P-1", "share_of_atoms": 0.775, "formation_energy_eV_per_atom": -0.727, "structure_is_by_analogy": true}, {"formula": "H2", "share_of_atoms": 0.225}], "energy_above_that_mixture_meV_per_atom": 76}, "notes_on_the_results": {"notes": ["Through its 14 H, Sc shares faces with 12 Sc, and corners with 6 Sc.", "The crystal lies 114 meV per atom above another structure of this formula, one built by analogy with a form of YH₃, in space group P6_3cm. That structure has a formation energy of −0.602 eV per atom and 7.4 Å³ per atom, and is listed with 24 atoms in its primitive cell. On its own mesh of k-points, that structure's gap is zero in r²SCAN.", "No moments survive from a start with parallel spins.", "It has no gap, as the valence and conduction bands overlap, by at least 0.33 eV."]}, "run_times": {"relaxation_and_ground_state": ["r²SCAN single point, 3 runs (4 atoms): from 4 s (11×11×11 k-mesh, spin-polarised, light settings) to 6 s (7×7×7 k-mesh, spin-polarised) on 4 vCPUs (AMD EPYC), summing to 14 s.", "r²SCAN relaxation, 2 runs (4 atoms): 6 s (11×11×11 k-mesh, 6 steps) and 9 s (20×20×20 k-mesh, 5 steps) on 4 vCPUs (AMD EPYC).", "r²SCAN single point with band energies, 4 runs (4 atoms, 12×12×12 k-mesh): from 4 s (bands at 256 k-points) to 6 s (bands at 756 k-points) on 4 vCPUs (AMD EPYC), summing to 18 s.", "Together these used 3.1 vCPU-minutes."]}}